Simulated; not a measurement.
{"series": "Si between two crystals of Ru(0001)", "what_changes": "its amount", "about": "These values are gathered from the members' own records, and the series may have further members that aren't given here. A pair of members is compared in the methods that have both. The methods disagree on it if two put it in opposite orders, each by more than any stated margin, and it's otherwise too close to tell if one is within that margin. Signs are counted likewise. A percentage is null where the mean size is within the margin. Agreement between methods doesn't show that they're right.", "quantities": [{"quantity": "the specific resistance at 300 K, in fΩ m²", "methods_and_checks": ["Landauer transmission at zero bias between perfect leads, by plane-wave DFT, with every method on one structure. The value is 1/G − (1/G₁ + 1/G₂)/2, where G₁ and G₂ are the ballistic conductances of the two leads alone. A join with foreign atoms is in the lowest form that was found with the conductors' faces free to rearrange, and not as a process would leave it. Leads of one conductor are aligned or twinned, so their clean join has no ordinary grain boundary and little or no resistance, whereas two conductors' has its own. Its values can differ twofold between nearly tied forms, or between repeats. This method missed its lab check. On sharp joins of 27 pairs of elemental metals, the main method differed from the resistances measured in cold, mostly sputtered multilayers by a factor of 1.8 on average, with 16 too high, and several off by over threefold. A magnet counted by a quarter of the sum of its two spins' resistances. Without the 4 pairs that mix most in those samples the mean factor was 1.6. Where two pairs' measurements differ by over 75%, it ordered them rightly 83% of the time. Through a layer of h-BN it was many orders of magnitude under the one measurement, whose transferred sheet may not have been in clean contact. We found no usable measurement for a conducting liner, a residue or a compound's join."], "members": [{"member": "about 3 Si atoms per nm²", "note": "It has 3.5 per nm². From the bottom up, the repeat's layers of atoms around the Si are 9 Ru / 7 Ru + 2 Si / 9 Ru, with 2.1 and 2.1 Å between their mean heights. The plane there that the fewest bonds between the leads' atoms cross has 78% as many as in the lower crystal, counting a bond as fading from 2.72 to 3.04 Å. Other forms, in r²SCAN: 0.39 (0.04 J/m² higher).", "r²SCAN": 0.453, "PBEsol": 0.456, "LAK": 0.453}, {"member": "about 7.5 Si atoms per nm²", "note": "It has 7.0 per nm². From the bottom up, the repeat's layers of atoms around the Si are 9 Ru / 9 Ru / 8 Ru + 1 Si / 6 Ru + 3 Si / 9 Ru / 9 Ru, with 2.1, 2.1, 2.1, 2.1 and 2.1 Å between their mean heights. The plane there that the fewest bonds between the leads' atoms cross has 56% as many as in the lower crystal, counting a bond as fading from 2.72 to 3.04 Å. Other forms, in r²SCAN: 0.721 (0.04 J/m² higher) and 0.652 (0.08 J/m² higher).", "r²SCAN": 0.756, "PBEsol": 0.756, "LAK": 0.762}, {"member": "about 12 Si atoms per nm²", "note": "It has 12.3 per nm². From the bottom up, the repeat's layers of atoms around the Si are 9 Ru / 9 Ru / 6 Si + 3 Ru / 8 Ru + 1 Si / 9 Ru / 9 Ru, with 2.1, 2.0, 2.1, 2.1 and 2.1 Å between their mean heights. The plane there that the fewest bonds between the leads' atoms cross has 19% as many as in the lower crystal, counting a bond as fading from 2.72 to 3.04 Å. Other forms, in r²SCAN: 1.09 (0.11 J/m² higher) and 1.19 (0.13 J/m² higher).", "r²SCAN": 1.26, "PBEsol": 1.23, "LAK": 1.28}], "agreement": {"margin": 0.02, "all methods": {"on_each_member's_sign": {"agree": 3, "disagree": 0}, "on_each_pair's_order": {"agree": 3, "disagree": 0}}, "PBEsol against r²SCAN": {"on_each_member's_sign": {"agree": 3, "disagree": 0}, "on_each_pair's_order": {"agree": 3, "disagree": 0}, "mean_difference": -0.009, "mean_absolute_difference_as_percent_of_the_mean_size": 1.3, "mean_absolute_difference_in_changes_between_members_as_percent_of_their_mean_size": 4.1}, "LAK against r²SCAN": {"on_each_member's_sign": {"agree": 3, "disagree": 0}, "on_each_pair's_order": {"agree": 3, "disagree": 0}, "mean_difference": 0.00867, "mean_absolute_difference_as_percent_of_the_mean_size": 1.1, "mean_absolute_difference_in_changes_between_members_as_percent_of_their_mean_size": 2.5}}}, {"quantity": "the least work of separation that was found, with the foreign atoms free to take either face, in J/m²", "methods_and_checks": ["Plane-wave DFT, at 0 K, with the other methods as single points. A join with foreign atoms is in the lowest form that was found with the conductors' faces free to rearrange, and not as a process would leave it. Leads of one conductor are aligned or twinned, so their clean join has no ordinary grain boundary and little or no resistance, whereas two conductors' has its own. Its values can differ twofold between nearly tied forms, or between repeats. The work of separation is the least that was found for a cut at the join, with the foreign atoms free to take any place on either face, so a fast crack may need more. The leads' atoms only relax after each such move, though that can rebuild a face. None comes from or goes to the bulk on parting, so the faces keep any vacancies of the join. Works of adhesion missed our lab check, on 12 similar pairs, nearly all with Cu. Clean cells at 0 K differed from the measurements, most of which were made hot, by 99% of their size on average (10 too high)."], "members": [{"member": "about 3 Si atoms per nm²", "note": "It has 3.5 per nm². From the bottom up, the repeat's layers of atoms around the Si are 9 Ru / 7 Ru + 2 Si / 9 Ru, with 2.1 and 2.1 Å between their mean heights. The plane there that the fewest bonds between the leads' atoms cross has 78% as many as in the lower crystal, counting a bond as fading from 2.72 to 3.04 Å. On parting, 1 Ru of the leads moved by over 1 Å (up to 2.7), and the work includes whatever that rebuilding gains.", "r²SCAN": 4.98, "PBEsol": 5.35, "RPBE": 4.19}, {"member": "about 7.5 Si atoms per nm²", "note": "It has 7.0 per nm². From the bottom up, the repeat's layers of atoms around the Si are 9 Ru / 9 Ru / 8 Ru + 1 Si / 6 Ru + 3 Si / 9 Ru / 9 Ru, with 2.1, 2.1, 2.1, 2.1 and 2.1 Å between their mean heights. The plane there that the fewest bonds between the leads' atoms cross has 56% as many as in the lower crystal, counting a bond as fading from 2.72 to 3.04 Å.", "r²SCAN": 4.64, "PBEsol": 4.98, "RPBE": 3.9}, {"member": "about 12 Si atoms per nm²", "note": "It has 12.3 per nm². From the bottom up, the repeat's layers of atoms around the Si are 9 Ru / 9 Ru / 6 Si + 3 Ru / 8 Ru + 1 Si / 9 Ru / 9 Ru, with 2.1, 2.0, 2.1, 2.1 and 2.1 Å between their mean heights. The plane there that the fewest bonds between the leads' atoms cross has 19% as many as in the lower crystal, counting a bond as fading from 2.72 to 3.04 Å. On parting, 1 Ru of the leads moved by over 1 Å (up to 2.3), and the work includes whatever that rebuilding gains.", "r²SCAN": 4.05, "PBEsol": 4.42, "RPBE": 3.41}], "agreement": {"margin": 0.05, "all methods": {"on_each_member's_sign": {"agree": 3, "disagree": 0}, "on_each_pair's_order": {"agree": 3, "disagree": 0}}, "PBEsol against r²SCAN": {"on_each_member's_sign": {"agree": 3, "disagree": 0}, "on_each_pair's_order": {"agree": 3, "disagree": 0}, "mean_difference": 0.36, "mean_absolute_difference_as_percent_of_the_mean_size": 7.9, "mean_absolute_difference_in_changes_between_members_as_percent_of_their_mean_size": 3.2}, "RPBE against r²SCAN": {"on_each_member's_sign": {"agree": 3, "disagree": 0}, "on_each_pair's_order": {"agree": 3, "disagree": 0}, "mean_difference": -0.723, "mean_absolute_difference_as_percent_of_the_mean_size": 15.9, "mean_absolute_difference_in_changes_between_members_as_percent_of_their_mean_size": 16.1}}}]}